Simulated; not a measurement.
{"formula": "TiAg3Zn12", "space_group": "P4/mmm", "property": "orbital make-up of the electronic states", "method": {"name": "r²SCAN, with Löwdin's projections of the states", "program": "our DFT code", "known_error": "In our tests on 61 crystals, our DFT code and VASP agreed within 0.05 eV on a centre and 1 point on a share nine times in ten, but another choice of orbitals often changes a share by 10 to 60% of itself, and typically moves a centre by 0.1 eV, or by 0.3 for an early metal's d and 0.7 for a metal's p."}, "notes": ["Our DFT code projects the states on free atoms' orbitals, made orthogonal by Löwdin's method, and our own script averages over energy, so counts and shares are approximate.", "A shell's centre is the mean energy of the middle 80% of its filled states, over all its element's atoms, and its marks are the means around their 10% and 90% points. Its count includes its share of the bonds, so a formally empty shell has one too.", "In our tests against measurement (in arXiv:1505.05245 and arXiv:2007.11150), r²SCAN put the d states of Zn and Cd 1.6 to 3.2 eV too high.", "Energies are from the Fermi level, and states are counted down to −12 eV, or −17 for Ti 3d and Zn 3d. A shell may have gaps between its marks, so its centre is a mean and needn't be a level. Weight in a distant band can pull a mark far out, and the centre too.", "Densities of states are of both spins, and are converged to about 5%, except beside narrow peaks and in dips. Those at the Fermi level are averaged over about 0.1 eV, so beside a steep edge they take in its tail."], "caution": "Some of these results are doubtful; see the notes after them.", "structure": {"cell": {"a": 4.029, "c": 14.582}, "sites": [["Ti", "1a", 0, 0, 0], ["Ag", "1b", 0, 0, 0.5], ["Ag", "2g", 0, 0, 0.2464], ["Zn", "1c", 0.5, 0.5, 0], ["Zn", "1d", 0.5, 0.5, 0.5], ["Zn", "2h", 0.5, 0.5, 0.2548], ["Zn", "4i", 0, 0.5, 0.1239], ["Zn", "4i", 0, 0.5, 0.3749]], "relaxed_in": "r²SCAN", "starting_structure": "a calculated one from the Alexandria database"}, "values": {"filled_shells": {"Ti 3d": {"electrons_per_atom": 3.5, "centre_eV": -1.43, "lower_mark_eV": -4.9, "upper_mark_eV": -0.3}, "Ag 4d": {"electrons_per_atom": 9.8, "centre_eV": -5.76, "lower_mark_eV": -7.4, "upper_mark_eV": -4.8}, "Zn 3d": {"electrons_per_atom": 10.0, "centre_eV": -7.87, "lower_mark_eV": -8.5, "upper_mark_eV": -7.1}}, "states_at_the_fermi_level_per_eV_per_atom": 0.28, "mean_states_per_eV_per_atom_in_ranges_from_the_fermi_level": {"−1.5 to 0 eV": 0.33, "−0.3 to 0 eV": 0.27, "0 to 0.3 eV": 0.31, "0 to 1.5 eV": 0.31}, "shares_at_the_fermi_level_percent": {"Ti 3d": 32, "Ag 4d": 3, "Zn 3d": 2, "the rest": 63}, "states_at_the_fermi_level_per_eV_per_atom_of_its_element": {"Ti 3d": 1.44, "Ag 4d": 0.037, "Zn 3d": 0.007}}, "ground_state": {"method": "r²SCAN", "program": "our DFT code", "energy_above_hull_meV_per_atom": 32, "magnetic_order": "none"}, "notes_on_the_results": {"notes": ["Within 1.5 eV of the Fermi level the density of states, per eV and atom and averaged over about 0.1 eV, is highest (0.50) at the upper end of that range. Within 1.5 eV of the Fermi level it is lowest (0.27) at −0.20 eV.", "The rest of the states lies in shells that aren't named, such as most elements' outer s, or in no orbital, as between the atoms. At the Fermi level it is so large that the named shells are a poor description. Most metals' empty p shells aren't projected on, so their neighbours' counts and shares take in part of that weight."]}, "run_times": {"this_property": ["Our DFT code, r²SCAN single point with density of states (16 atoms, 243 k-points, 1,280-point k-mesh for the density of states): 27 s on 16 vCPUs (AMD EPYC)."]}}